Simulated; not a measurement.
{"formula": "In2MoO4(TeO3)2", "space_group": "P2_1/c", "property": "band gap", "method": {"name": "HSE06, without phonons or spin–orbit coupling, but for the values that name the coupling", "program": "dft", "known_error": "In our tests on 25 oxides of early transition metals to which it gave 2 to 4 eV, HSE06 missed the measured gap, mostly an edge of absorption, by 0.4 eV on average, and was usually too wide."}, "notes": ["HSE06's band edges were sought on its k-mesh, at points where the ground state's bands lie at or near their edges, and where its own levels pointed to a narrower gap. So a place that symmetry doesn't fix is usually taken from those bands, and is only rough.", "The change that spin–orbit coupling makes to the gap is from HSE06 made self-consistent with it.", "Coordinates of k are in the reciprocal axes of the conventional cell."], "values": {"band_gap_eV": 3.92, "gap_type": "indirect", "valence_top_at": "zone-boundary point k = (0.5, 0.5, 0)", "conduction_bottom_at": "Γ", "least_direct_gap_eV": 3.99, "least_direct_gap_at": "near k = (0.1, 0.03, 0.12)", "band_gap_with_spin_orbit_eV": 3.91, "least_direct_gap_with_spin_orbit_eV": 3.98}, "structure": {"cell": {"a": 11.97, "b": 5.342, "c": 16.881, "beta": 131.83}, "sites": [["In", "4e", 0.0312, 0.2079, 0.1863], ["In", "4e", 0.1811, 0.7408, 0.1252], ["Mo", "4e", 0.3304, 0.7303, 0.3924], ["Te", "4e", 0.1879, 0.1945, 0.4657], ["Te", "4e", 0.3923, 0.2346, 0.7649], ["O", "4e", 0.0163, 0.1044, 0.9153], ["O", "4e", 0.0824, 0.0486, 0.3256], ["O", "4e", 0.1023, 0.5926, 0.9791], ["O", "4e", 0.189, 0.5306, 0.3732], ["O", "4e", 0.2067, 0.0759, 0.7186], ["O", "4e", 0.2549, 0.5686, 0.779], ["O", "4e", 0.2757, 0.0848, 0.134], ["O", "4e", 0.393, 0.5825, 0.9989], ["O", "4e", 0.3973, 0.5571, 0.2021], ["O", "4e", 0.48, 0.5783, 0.418]], "relaxed_in": "r²SCAN+rVV10", "starting_structure": "a measured one from the Crystallography Open Database"}, "ground_state": {"method": "r²SCAN+rVV10", "program": "dft", "energy_above_hull_meV_per_atom": 0, "band_gap_eV": 3.07, "band_gap_with_spin_orbit_eV": 3.06, "magnetic_order": "none"}, "run_times": {"this_property": ["HSE06 single point with band energies (60 atoms, 8 k-points, bands at 2 k-points): 3.0 min on 32 vCPUs (AMD EPYC).", "HSE06 single point with band energies (60 atoms, 4 k-points, bands at 2 k-points): 8.9 min on 16 vCPUs (AMD EPYC).", "HSE06+SOC single point with band energies (60 atoms, 4 k-points, bands at 2 k-points): 30 min on 32 vCPUs (Intel Xeon).", "Together these used 20 vCPU-hours."]}}